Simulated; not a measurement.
{"formula": "La3CoGa", "space_group": "C2/m", "property": "orbital make-up of the electronic states", "method": {"name": "r²SCAN, with Löwdin's projections of the states", "program": "our DFT code", "known_error": "In our tests on 61 crystals, our DFT code and VASP agreed within 0.05 eV on a centre and 1 point on a share nine times in ten, but another choice of orbitals often changes a share by 10 to 60% of itself, and typically moves a centre by 0.1 eV, or by 0.3 for an early metal's d and 0.7 for a metal's p."}, "notes": ["Our DFT code projects the states on free atoms' orbitals, made orthogonal by Löwdin's method, and our own script averages over energy, so counts and shares are approximate.", "A shell's centre is the mean energy of the middle 80% of its filled states, over all its element's atoms, and its marks are the means around their 10% and 90% points. Its count includes its share of the bonds, so a formally empty shell has one too.", "Energies are from the Fermi level, and states are counted down to −12 eV, or −17 for La 5d, Ga 4s and Ga 4p. A shell may have gaps between its marks, so its centre is a mean and needn't be a level. Weight in a distant band can pull a mark far out, and the centre too.", "Densities of states are of both spins, and are converged to about 5%, except beside narrow peaks and in dips. Those at the Fermi level are averaged over about 0.1 eV, so beside a steep edge they take in its tail.", "The rest of the states lies in shells that aren't named, such as most elements' outer s, or in no orbital, as between the atoms. Most metals' empty p shells aren't projected on, so their neighbours' counts and shares take in part of that weight.", "The d shell of La is wide enough to take in part of the neighbours' states, so its weight in the filled states and at the Fermi level can be too high.", "The f shell of La is empty in the free atom, so its count is mixed in from other states, and its weight in the filled states and at the Fermi level depends much on the projection.", "The remaining notes are on the crystal's structure and ground state.", "r²SCAN puts the magnetic metals Cr, Fe and Co too low in energy beside many of their compounds, so one that has been made can seem unstable, most of all where that element is among its competing phases."], "values": {"filled_shells": {"La 5d": {"electrons_per_atom": 2.3, "centre_eV": -1.55, "lower_mark_eV": -3.7, "upper_mark_eV": -0.3}, "La 4f": {"electrons_per_atom": 0.2, "centre_eV": -1.25, "lower_mark_eV": -2.5, "upper_mark_eV": -0.2}, "Co 3d": {"electrons_per_atom": 7.9, "centre_eV": -1.77, "lower_mark_eV": -2.4, "upper_mark_eV": -0.8}, "Ga 4s": {"electrons_per_atom": 1.2, "centre_eV": -5.95, "lower_mark_eV": -7.1, "upper_mark_eV": -3.9}, "Ga 4p": {"electrons_per_atom": 2.1, "centre_eV": -1.56, "lower_mark_eV": -4.2, "upper_mark_eV": -0.5}}, "states_at_the_fermi_level_per_eV_per_atom": 0.72, "mean_states_per_eV_per_atom_in_ranges_from_the_fermi_level": {"−1.5 to 0 eV": 1.09, "−0.3 to 0 eV": 0.84, "0 to 0.3 eV": 0.68, "0 to 1.5 eV": 1.02}, "shares_at_the_fermi_level_percent": {"La 5d": 57, "Co 3d": 11, "Ga 4p": 11, "La 4f": 7, "Ga 4s": 1, "the rest": 13}, "states_at_the_fermi_level_per_eV_per_atom_of_its_element": {"La 5d": 0.68, "La 4f": 0.083, "Co 3d": 0.4, "Ga 4s": 0.031, "Ga 4p": 0.38}}, "structure": {"cell": {"a": 11.387, "b": 5.266, "c": 9.781, "beta": 112.81}, "sites": [["La", "4i", 0.1168, 0, 0.2586], ["La", "4i", 0.1521, 0, 0.6345], ["La", "4i", 0.3738, 0, 0.0744], ["Co", "4i", 0.0842, 0, 0.9362], ["Ga", "4i", 0.4224, 0, 0.5679]], "relaxed_in": "r²SCAN", "starting_structure": "a calculated one from the Alexandria database"}, "ground_state": {"method": "r²SCAN", "program": "our DFT code", "energy_above_hull_meV_per_atom": 79, "magnetic_order": "none"}, "notes_on_the_results": {"notes": ["Within 1.5 eV of the Fermi level the density of states, per eV and atom and averaged over about 0.1 eV, is highest (1.64) at −1.45 eV. It stays above half of that from −2.63 to −0.38 eV, which reaches beyond those 1.5 eV. Within 1.5 eV of the Fermi level it is lowest (0.64) at +0.10 eV."]}, "run_times": {"this_property": ["Our DFT code, r²SCAN single point with density of states (10 atoms, 8×8×8 k-mesh, 15×15×15 k-mesh for the density of states): 2.4 min on 16 vCPUs (AMD EPYC)."]}}